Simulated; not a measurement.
{"formula": "As5Te7I", "space_group": "Cm", "property": "effective masses", "method": {"name": "r²SCAN+rVV10 without spin–orbit coupling or phonons, as the bare bands' conductivity masses, averaged over each edge's carriers at 300 K", "program": "The DFT code and BoltzTraP2 26.3.1"}, "notes": ["A carrier's mass is the harmonic mean over directions.", "The distance to the next band is the least at one k-point, among the states within 0.1 eV of the edge.", "Coordinates of k are in the reciprocal axes of the conventional cell."], "caution": "Some of these results are doubtful; see the notes after them.", "values": {"electron_mass_mₑ": 0.22, "electron_masses_by_direction_mₑ": {"along b": 0.12, "at 8° from c": 0.3, "at 8° from the normal to the bc plane": 0.71}, "electron_density_of_states_mass_mₑ": 0.5, "effective_density_of_conduction_states_at_300_K_per_cm3": 8.8e+18, "conduction_bottom_at": "near k = (0.08, 0, −0.19)", "distance_to_the_next_conduction_band_eV": 0.08, "hole_mass_mₑ": 0.46, "hole_masses_by_direction_mₑ": {"along b": 0.19, "at 4° from [10−1]": 1.2, "at 3° from [101]": 3.3}, "hole_density_of_states_mass_mₑ": 1.3, "effective_density_of_valence_states_at_300_K_per_cm3": 3.7e+19, "valence_top_at": "near k = (0.02, 0.13, −0.47)", "distance_to_the_next_valence_band_eV": 0.3}, "structure": {"cell": {"a": 14.602, "b": 3.984, "c": 14.404, "beta": 109.48}, "sites": [["As", "2a", 0, 0, 0], ["As", "2a", 0.0383, 0, 0.6251], ["As", "2a", 0.302, 0, 0.7435], ["As", "2a", 0.3541, 0, 0.4149], ["As", "2a", 0.6852, 0, 0.2019], ["Te", "2a", 0.1586, 0, 0.3325], ["Te", "2a", 0.1926, 0, 0.0582], ["Te", "2a", 0.4688, 0, 0.1126], ["Te", "2a", 0.5749, 0, 0.5161], ["Te", "2a", 0.7642, 0, 0.8511], ["Te", "2a", 0.8462, 0, 0.5616], ["Te", "2a", 0.8826, 0, 0.2886], ["I", "2a", 0.4969, 0, 0.8095]], "relaxed_in": "r²SCAN+rVV10", "starting_structure": "a calculated one from the Materials Project"}, "ground_state": {"method": "r²SCAN+rVV10", "program": "dft", "energy_above_hull_meV_per_atom": 29, "magnetic_order": "none"}, "notes_on_the_results": {"notes": ["The gap of these bands, 0.35 eV, is well under HSE06's with spin–orbit coupling, 0.59, so a light band's mass is probably too light.", "The remaining notes are on the crystal's structure and ground state.", "Another structure of this formula, one from the Materials Project in space group Cm too but with its atoms arranged differently, lies 16 meV per atom below the crystal.", "In r²SCAN+rVV10, a gap as narrow as this crystal's is often half the real one, or less."], "on_the_method": {"known_error": "These bands' gap is far from HSE06's, which our tests don't cover, and a light band's mass can then be off by a factor of two or more."}}, "run_times": {"this_property": ["r²SCAN+rVV10 single point with band energies, 7 runs (13 atoms, 80 k-points): from 15 s (bands at 2 k-points) to 76 s (bands at 320 k-points) on 16 vCPUs (AMD EPYC), summing to 5.5 min.", "BoltzTraP2, band interpolation and Boltzmann transport (13 atoms, 5 bands, 777 irreducible k-points): 22 s on 4 vCPUs (AMD EPYC).", "Together these used 89 vCPU-minutes."]}}